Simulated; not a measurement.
{"formula": "CaAu2GaAl", "space_group": "I-4m2", "property": "plasma frequency and Fermi velocity", "method": {"name": "r²SCAN", "program": "The DFT code and BoltzTraP2 26.3.1", "known_error": "In our tests on 28 metals, its plasma frequencies missed the measured ones by 13% in the median and were mostly too high, most of all in the magnets Fe and FeSn, at 1.7 and 2.6 times the measured."}, "notes": ["BoltzTraP2 interpolated the bands from 187 irreducible k-points. The sums over the Fermi surface are at 300 K, without spin–orbit coupling. The plasma frequency is Drude's, unscreened. All electrons are taken to have one mean free path λ, which isn't calculated. Correlations that make electrons heavier are left out."], "caution": "The crystal's structure or ground state is in some doubt; see the notes after the results.", "structure": {"cell": {"a": 4.198, "c": 11.538}, "sites": [["Ca", "2a", 0, 0, 0], ["Au", "4e", 0, 0, 0.3807], ["Ga", "2c", 0, 0.5, 0.25], ["Al", "2d", 0, 0.5, 0.75]], "relaxed_in": "r²SCAN", "starting_structure": "a calculated one from the Alexandria database"}, "values": {"plasma_frequency_eV": 6.16, "rms_fermi_velocity_1e5_m_per_s": 8.0, "resistivity_times_mean_free_path_1e-16_ohm_m2": 10.9, "lowest_plasma_frequency_eV": 5.25, "highest_plasma_frequency_eV": 6.57, "resistivity_times_mean_free_path_along_best_axis_1e-16_ohm_m2": 9.61, "resistivity_times_mean_free_path_along_worst_axis_1e-16_ohm_m2": 15.1}, "ground_state": {"method": "r²SCAN", "program": "dft", "energy_above_hull_meV_per_atom": 26, "magnetic_order": "none"}, "notes_on_the_results": {"notes": ["The plasma frequency is 6.57 eV in the ab plane and 5.25 along c, with a root mean square of 6.16. On their own k-mesh, these sums have 0.46 states per eV and atom at the Fermi level.", "The resistivity times λ is 9.61 × 10⁻¹⁶ Ω m² in the ab plane and 15.1 along c, with a harmonic mean of 10.9.", "The remaining notes are on the crystal's structure and ground state.", "Another structure of this formula, one from OQMD in space group P4/nmm, lies 25 meV per atom below the crystal."]}, "run_times": {"this_property": ["r²SCAN single point with band energies, 3 runs (5 atoms, 512 k-points): from 14 s (bands at 87 k-points) to 36 s (bands at 187 k-points) on 4 vCPUs (AMD EPYC), summing to 80 s.", "BoltzTraP2, band interpolation and Boltzmann transport, 2 runs (5 atoms): 11 s (4 bands, 87 irreducible k-points) and 11 s (5 bands, 187 irreducible k-points) on 4 vCPUs (Intel Xeon).", "Together these used 6.8 vCPU-minutes."]}}